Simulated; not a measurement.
{"formula": "YPtSn2", "space_group": "Cmcm", "property": "electric field gradients and quadrupole couplings", "method": {"name": "r²SCAN", "program": "dft", "known_error": "These runs use's own PAW data, which differ from the ground state's."}, "notes": ["The gradients are for atoms at rest. Vzz is the tensor's principal value of largest size. A site's number counts its element's sites in the structure's order.", "Spin–orbit coupling is left out, which can move the gradients at and beside Pt and Sn. In our tests it moved some heavy elements' by next to nothing, and Bi's in Bi₂Se₃ by over half.", "We haven't compared a gradient at Pt with measurement, so the known error doesn't cover it.", "The remaining notes are on the crystal's structure and ground state.", "r²SCAN puts grey tin, the reference for Sn, about 0.1 eV per atom too far below white tin, the metal (against the real difference in Mehl et al., arXiv:2010.07168). So a metal's formation energy can be about 0.1 eV too high for each Sn atom, as our fit to measured intermetallics also finds, with a wide scatter. That changes its energy above the hull only where elemental Sn is a competing phase."], "caution": "Some of these results are doubtful; see the notes after them.", "values": {"sites": {"Y": {"Vzz_1e21_V_per_m2": 4.64, "asymmetry": 0.23}, "Pt": {"Vzz_1e21_V_per_m2": 5.96, "asymmetry": 0.87, "Vzz_axis": "along c"}, "Sn1": {"Vzz_1e21_V_per_m2": 11.9, "asymmetry": 0.72}, "Sn2": {"Vzz_1e21_V_per_m2": -11.8, "asymmetry": 0.39}}}, "structure": {"cell": {"a": 4.246, "b": 19.618, "c": 4.546}, "sites": [["Y", "4c", 0, 0.1054, 0.25], ["Pt", "4c", 0, 0.3299, 0.25], ["Sn", "4c", 0, 0.4605, 0.25], ["Sn", "4c", 0, 0.7458, 0.25]], "relaxed_in": "r²SCAN", "starting_structure": "a guess, made by putting other elements into a structure that a learned potential had relaxed, and scaling its cell"}, "ground_state": {"method": "r²SCAN", "program": "dft", "energy_above_hull_meV_per_atom": 148, "magnetic_order": "none"}, "notes_on_the_results": {"notes": ["By Löwdin's projections in the DFT code, Pt's d orbitals hold 9.09 electrons, and dxy + dx²−y² − (dxz + dyz)/2 − dz² is +0.04, with z along the axis of Vzz. These counts move charge from anions to cations, so they compare only between sites with like neighbours, and to about 0.03 electron. A positive imbalance makes Vzz more positive, but uneven p orbitals, which aren't counted, often outweigh it.", "The gradient at Pt is what is left of large parts that cancel.", "At Y, Sn1 and Sn2, a coarser mesh of k-points may change the gradient by up to a quarter, or by 0.04 × 10²¹ V/m² where it is small.", "Where the asymmetry is near 1, Vzz's sign and axis say little.", "The remaining notes are on the crystal's structure and ground state.", "Another structure of this formula, one built by analogy with a form of YPtGe₂, in space group Immm, lies 70 meV per atom below the crystal."]}, "run_times": {"this_property": ["r²SCAN single point with electric field gradients (8 atoms, 2,160 k-points): 3.3 min on 4 vCPUs (Intel Xeon).", "r²SCAN single point with electric field gradients on a coarser k-mesh as a check (8 atoms, 1,050 k-points): 3.5 min on 4 vCPUs (Intel Xeon).", "r²SCAN single point (8 atoms, 560 k-points): 27 s on 4 vCPUs (AMD EPYC).", "Together these used 29 vCPU-minutes."]}}